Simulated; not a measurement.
{"formula": "SrPd4CuSb2", "space_group": "R-3m", "property": "plasma frequency and Fermi velocity", "method": {"name": "r²SCAN", "program": "The DFT code and BoltzTraP2 26.3.1", "known_error": "In our tests on 28 metals, its plasma frequencies missed the measured ones by 13% in the median and were mostly too high, most of all in the magnets Fe and FeSn, at 1.7 and 2.6 times the measured."}, "notes": ["BoltzTraP2 interpolated the bands from 1008 irreducible k-points. The sums over the Fermi surface are at 300 K, without spin–orbit coupling. The plasma frequency is Drude's, unscreened. All electrons are taken to have one mean free path λ, which isn't calculated. Correlations that make electrons heavier are left out."], "structure": {"cell": {"a": 4.463, "c": 27.493}, "sites": [["Sr", "3a", 0, 0, 0], ["Pd", "6c", 0, 0, 0.1396], ["Pd", "6c", 0, 0, 0.4093], ["Cu", "3b", 0, 0, 0.5], ["Sb", "6c", 0, 0, 0.2401]], "relaxed_in": "r²SCAN", "starting_structure": "a calculated one from the Alexandria database"}, "values": {"plasma_frequency_eV": 4.61, "rms_fermi_velocity_1e5_m_per_s": 5.36, "resistivity_times_mean_free_path_1e-16_ohm_m2": 13.4, "lowest_plasma_frequency_eV": 2.47, "highest_plasma_frequency_eV": 5.37, "resistivity_times_mean_free_path_along_best_axis_1e-16_ohm_m2": 10.4, "resistivity_times_mean_free_path_along_worst_axis_1e-16_ohm_m2": 31.2}, "ground_state": {"method": "r²SCAN", "program": "dft", "energy_above_hull_meV_per_atom": 98, "magnetic_order": "none"}, "notes_on_the_results": {"notes": ["The plasma frequency is 5.37 eV in the ab plane and 2.47 along c, with a root mean square of 4.61. On their own k-mesh, these sums have 0.56 states per eV and atom at the Fermi level.", "The resistivity times λ is 10.4 × 10⁻¹⁶ Ω m² in the ab plane and 31.2 along c, with a harmonic mean of 13.4."]}, "run_times": {"this_property": ["r²SCAN single point with band energies (8 atoms, 338 k-points, bands at 60 k-points): 30 s on 4 vCPUs (Intel Xeon).", "r²SCAN single point with band energies, 6 runs (8 atoms, 338 k-points): from 13 s (bands at 144 k-points) to 29 s (bands at 1,008 k-points) on 16 vCPUs (Intel Xeon), summing to 2.0 min.", "BoltzTraP2, band interpolation and Boltzmann transport, 4 runs (8 atoms, 6 bands): from 6 s (391 irreducible k-points) to 15 s (1,008 irreducible k-points) on 4 vCPUs (AMD EPYC), summing to 36 s.", "Together these used 37 vCPU-minutes."]}}